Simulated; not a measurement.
{"formula": "RbInAl2Br8", "space_group": "R-3", "property": "orbital make-up of the electronic states", "method": {"name": "r²SCAN+rVV10, with Löwdin's projections of the states", "program": "our DFT code", "known_error": "In our tests on 61 crystals, our DFT code and VASP agreed within 0.05 eV on a centre and 1 point on a share nine times in ten, but another choice of orbitals often changes a share by 10 to 60% of itself, and typically moves a centre by 0.1 eV, or by 0.3 for an early metal's d and 0.7 for a metal's p."}, "notes": ["Our DFT code projects the states on free atoms' orbitals, made orthogonal by Löwdin's method, and our own script averages over energy, so counts and shares are approximate.", "A shell's centre is the mean energy of the middle 80% of its filled states, over all its element's atoms, and its marks are the means around their 10% and 90% points. Its count includes its share of the bonds, so a formally empty shell has one too.", "Energies are from the valence-band top, and states are counted down to −17 eV. A shell may have gaps between its marks, so its centre is a mean and needn't be a level. Weight in a distant band can pull a mark far out, and the centre too.", "The shares of the highest filled and the lowest empty state are means over any states that are degenerate with them. Those within 0.3 eV can differ, since a flatter band nearby can outweigh that state.", "The rest of the states lies in shells that aren't named, such as most elements' outer s, or in no orbital, as between the atoms. Most metals' empty p shells aren't projected on, so their neighbours' counts and shares take in part of that weight.", "These states are calculated without spin–orbit coupling, which would split Br 4p, In 5p and Rb 4p.", "The remaining notes are on the crystal's structure and ground state.", "The gap of a halide in r²SCAN+rVV10 is typically 25 to 35% too narrow, by our tests."], "values": {"filled_shells": {"Rb 4p": {"electrons_per_atom": 6.0, "centre_eV": -9.89, "lower_mark_eV": -9.9, "upper_mark_eV": -9.8}, "In 5s": {"electrons_per_atom": 2.0, "centre_eV": -1.9, "lower_mark_eV": -4.0, "upper_mark_eV": 0.0}, "In 5p": {"electrons_per_atom": 0.7, "centre_eV": null, "lower_mark_eV": null, "upper_mark_eV": -1.5}, "Al 3p": {"electrons_per_atom": 1.6, "centre_eV": null, "lower_mark_eV": null, "upper_mark_eV": -2.4}, "Br 4p": {"electrons_per_atom": 5.4, "centre_eV": -2.05, "lower_mark_eV": -3.9, "upper_mark_eV": -1.0}}, "shares_within_0.3_eV_of_the_valence_band_top_percent": {"Br 4p": 53, "In 5s": 43, "Al 3p": 1, "the rest": 2}, "shares_within_0.3_eV_of_the_conduction_band_bottom_percent": {"In 5p": 61, "Br 4p": 10, "Al 3p": 1, "the rest": 28}, "shares_of_the_highest_filled_state_percent": {"Br 4p": 57, "In 5s": 40, "Al 3p": 1, "the rest": 3}, "shares_of_the_lowest_empty_state_percent": {"In 5p": 59, "Br 4p": 9, "the rest": 32}}, "structure": {"cell": {"a": 7.01, "c": 28.672}, "sites": [["Rb", "3a", 0, 0, 0], ["In", "3b", 0, 0, 0.5], ["Al", "6c", 0, 0, 0.2579], ["Br", "6c", 0, 0, 0.338], ["Br", "18f", -0.0038, 0.3917, 0.4359]], "relaxed_in": "r²SCAN+rVV10", "starting_structure": "a calculated one from the Alexandria database"}, "ground_state": {"method": "r²SCAN+rVV10", "program": "our DFT code", "energy_above_hull_meV_per_atom": 8, "magnetic_order": "none"}, "notes_on_the_results": {"notes": ["Part of In 5p lies far down, among the s bands, which pull its lower mark down to −14.5 eV, and can pull its centre too, which comes out at −4.06 eV, so neither is given as a value.", "Part of Al 3p lies far down, among the s bands, which pull its lower mark down to −14.4 eV, and can pull its centre too, which comes out at −6.92 eV, so neither is given as a value.", "The highest energy at which Rb 4p holds most of the states is −9.83 eV, and the next band begins 4.45 eV above that."]}, "run_times": {"this_property": ["Our DFT code, r²SCAN+rVV10 single point with density of states (12 atoms, 5×5×5 k-mesh, 10×10×10 k-mesh for the density of states): 42 s on 16 vCPUs (Intel Xeon)."]}}